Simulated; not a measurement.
{"formula": "CdIn2Se4", "space_group": "I-4", "property": "infrared spectrum", "method": {"name": "r²SCAN+rVV10, from the harmonic vibrations at Γ and the Born charges, with the response to a field in r²SCAN", "program": "dft", "known_error": "In our tests of r²SCAN on 200 measured infrared and Raman lines of 41 crystals, half of the frequencies were within 1.6% and nine in ten within 7%, soft ones worst, but no intensity was compared with a measurement."}, "notes": ["By symmetry, the optical modes are 3A, seen in Raman spectra alone; and 5B + 5E, seen in both Raman and infrared spectra.", "Only a few kinds of bond are examined in naming a mode's motion, so it may also stretch others.", "The lines are at their harmonic, transverse frequencies. Stability away from Γ wasn't calculated. Intensities are areas, averaged over directions and for a mole of the formula as it's written. A relative one has the largest as 100, and is null where symmetry forbids the line. Brackets give the direction of the field that is absorbed. Only the main shares of the kinetic energy are given.", "The remaining notes are on the crystal's structure and ground state.", "The gap in r²SCAN+rVV10 is typically 20 to 30% too narrow, by our tests."], "values": {"infrared_active_lines": 10, "strongest_line_cm-1": 198, "its_intensity_km_per_mol": 478, "total_intensity_km_per_mol": 1164, "highest_polar_longitudinal_frequency_cm-1": 233, "lines": [{"frequency_cm-1": 58, "symmetry": "E (⊥ c)", "relative_intensity": 3, "raman_active": true, "kinetic_energy": "Se 42%, Cd 33%, In 25%"}, {"frequency_cm-1": 63, "symmetry": "B (∥ c)", "relative_intensity": 0, "raman_active": true, "kinetic_energy": "Cd 44%, In 30%, Se 26%"}, {"frequency_cm-1": 76, "symmetry": "E (⊥ c)", "relative_intensity": 0, "raman_active": true, "kinetic_energy": "In 49%, Se 39%"}, {"frequency_cm-1": 94, "symmetry": "B (∥ c)", "relative_intensity": 7, "raman_active": true, "kinetic_energy": "In 52%, Se 48%"}, {"frequency_cm-1": 132, "symmetry": "A", "relative_intensity": null, "raman_active": true, "kinetic_energy": "Se 100%"}, {"frequency_cm-1": 163, "symmetry": "E (⊥ c)", "relative_intensity": 42, "raman_active": true, "kinetic_energy": "Se 56%, Cd 38%", "motion": "stretches Cd–Se"}, {"frequency_cm-1": 174, "symmetry": "A", "relative_intensity": null, "raman_active": true, "kinetic_energy": "Se 100%"}, {"frequency_cm-1": 178, "symmetry": "B (∥ c)", "relative_intensity": 30, "raman_active": true, "kinetic_energy": "Se 44%, Cd 38%, In 18%", "motion": "stretches Cd–Se"}, {"frequency_cm-1": 188, "symmetry": "B (∥ c)", "relative_intensity": 35, "raman_active": true, "kinetic_energy": "Se 70%, In 30%", "motion": "stretches In–Se"}, {"frequency_cm-1": 190, "symmetry": "A", "relative_intensity": null, "raman_active": true, "kinetic_energy": "Se 100%", "motion": "stretches In–Se"}, {"frequency_cm-1": 198, "symmetry": "E (⊥ c)", "relative_intensity": 100, "raman_active": true, "kinetic_energy": "Se 53%, In 47%", "motion": "stretches In–Se"}, {"frequency_cm-1": 210, "symmetry": "E (⊥ c)", "relative_intensity": 13, "raman_active": true, "kinetic_energy": "Se 62%, In 38%", "motion": "stretches In–Se"}, {"frequency_cm-1": 220, "symmetry": "B (∥ c)", "relative_intensity": 13, "raman_active": true, "kinetic_energy": "Se 64%, In 35%", "motion": "stretches In–Se"}]}, "structure": {"cell": {"a": 5.881, "c": 11.56}, "sites": [["Cd", "2a", 0, 0, 0], ["In", "2b", 0, 0, 0.5], ["In", "2c", 0, 0.5, 0.25], ["Se", "8g", 0.2245, 0.2673, 0.6377]], "relaxed_in": "r²SCAN+rVV10", "starting_structure": "a calculated one from the Materials Project"}, "ground_state": {"method": "r²SCAN+rVV10", "program": "dft", "energy_above_hull_meV_per_atom": 0, "magnetic_order": "none"}, "notes_on_the_results": {"notes": ["The Born charges, as means over directions and each element's atoms, are 2.23 for Cd, 2.80 for In and −1.96 for Se. A line's dipole needn't follow from the mean Born charges, since their principal values run from −2.53 to −1.09 for Se."]}, "run_times": {"this_property": ["r²SCAN+rVV10 finite-difference Γ-point phonons with their ground state (7 atoms, 128 k-points): 4.5 min on 4 vCPUs (Intel Xeon 6975P-C).", "r²SCAN DFPT permittivity and Born charges with their ground state (7 atoms, 128 k-points, 432-point k-mesh for the density and further k-points of its own for the field's response): 7.6 min on 4 vCPUs (AMD EPYC 7R43).", "Together these used 48 vCPU-minutes."]}}